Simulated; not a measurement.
{"material": "amorphous Sn₆₃Zn₁₉Si₁₀Ga₈ oxide", "family": "amorphous oxide semiconductors", "design": {"base": "Sn", "second": "Si", "second_percent": 10, "third": "Ga", "third_percent": 8, "fourth": "Zn", "fourth_percent": 19}, "nominal_atomic_percent": {"Ga": 2.89, "O": 63.9, "Si": 3.61, "Sn": 22.74, "Zn": 6.86}, "method": "One cell of this glass, which learned potentials quenched from the melt and DFT then relaxed. One cell's values scatter about the glass's. Springs kept the hot anions from pairing. So fast a quench leaves more disorder than a real glass has, and the composition may really crystallise or unmix. VASP then calculated the cells in r²SCAN+rVV10 at one k-point, without spin. A cell counts as relaxed if no force is over 0.15 eV/Å. A learned potential proposes how the ions follow a strain or a field, and directions in which it slides are pinned. That can leave one cell's modulus a fifth too high. The moduli are Voigt's averages, an upper bound. Neighbours are counted within 1.32 times the cation's usual distance to its three nearest anions, and their means are over the cations. The mean bond length averages each kind of bond's median. The formation energy is from the elements' crystals and molecules, whose runs had their own cutoff and k-meshes, with no correction. The electrons' responses are plain r²SCAN's. ε∞ is from our DFT code, by perturbation theory on a 3×3×3 mesh, with the cells as VASP had relaxed them. The ions' part of κ is VASP's, with Born charges from a finite field at one k-point. The spectrum is VASP's, of independent electrons on a 3×3×3 mesh, with the empty bands raised by HSE06's shift. Tauc's line is fitted where α is 30,000 to 200,000 per cm, and no gap is given where it ends well below the cells' lowest transitions. The index is at 633 nm, from our DFT code's ε∞, with that spectrum's dispersion.", "check_against_measurements": {"summary": "Against measurements on dense films and bulk glasses of oxides and oxynitrides, this method's mean error, and its root-mean-square error in a change, were: density 1% low and 5% (45 cases); Young's modulus 18% low and 21% (29 cases); index 1% high and 3% (34 cases); dielectric constant κ 3% low and 37% (76 cases); Tauc gap 13% low and 23% (31 cases, and 1 with no value). Over amorphous materials of all sorts, they were 1% high and 2% for 50 bond lengths, and 1% high and 13% for 53 coordination numbers. No formation energy or thermal conductivity was compared. Those cases had ε∞ from VASP's finite field at one k-point, so the index and κ with our DFT code's ε∞ haven't been compared with measurements.", "properties": {"density": {"bar": "met", "least_change_taken_as_resolved": "12%"}, "Young's modulus": {"bar": "missed, with an error in a change of 21% (23% among films), against a bar of 11% and 64% for predicting no change", "least_change_taken_as_resolved": "26%"}, "refractive index": {"bar": "missed, with an error in a change of 4.1% among films, against a bar of 3.5% and 19% for predicting no change", "least_change_taken_as_resolved": "7%"}, "dielectric constant κ": {"bar": "missed, with an error in a change of 37% (45% among films), against a bar of 15% and 90% for predicting no change", "least_change_taken_as_resolved": "57%"}, "mean bond length": {"bar": "missed, with an error in a change of 2.7% among films, against a bar of 2% and 22% for predicting no change", "least_change_taken_as_resolved": "4%"}, "mean coordination number": {"bar": "missed, with an error in a change of 13% (15% among films), against a bar of 10% and 69% for predicting no change", "least_change_taken_as_resolved": "17%"}}}, "atoms_in_the_cell": {"Ga": 4, "O": 65, "Si": 3, "Sn": 23, "Zn": 7}, "density_g_per_cm3": 6.012, "youngs_modulus_gpa": 114.455, "mean_coordination": 5.27, "mean_bond_length_angstrom": 2.021, "formation_energy_ev_per_atom": -1.835, "static_dielectric_constant": 13.189, "refractive_index": 2.056, "tauc_gap_ev": 2.509, "bulk_modulus_gpa": 109.016, "shear_modulus_gpa": 43.19, "electronic_dielectric_constant": 4.042, "hse06_gap_between_levels_at_gamma_ev": 2.28, "failures": [], "structure_from_the_learned_potential": {"cubic_cell_side_angstrom": 10.857, "positions_angstrom": {"Ga": [[1.214, 0.032, 1.593], [9.534, 2.61, 7.281], [2.168, 6.152, 10.283], [6.451, 3.145, 0.381]], "O": [[8.053, 5.816, 6.015], [5.693, 1.817, 10.21], [2.268, 3.302, 3.228], [10.215, 1.26, 10.128], [2.831, 7.923, 10.624], [10.254, 0.072, 4.763], [7.095, 4.765, 10.516], [10.114, 8.8, 10.265], [3.553, 8.791, 5.072], [8.128, 2.433, 0.805], [0.214, 1.557, 1.772], [8.885, 6.465, 0.88], [3.754, 5.403, 3.22], [7.2, 4.733, 2.209], [0.396, 6.112, 9.498], [1.664, 9.684, 3.016], [6.685, 3.661, 4.615], [10.218, 10.039, 2.019], [7.505, 0.172, 8.603], [10.038, 4.019, 1.417], [8.629, 3.437, 8.78], [3.013, 0.664, 2.196], [7.793, 10.474, 5.077], [6.051, 7.026, 4.485], [7.868, 8.764, 2.684], [9.614, 7.806, 4.879], [1.57, 5.432, 1.113], [8.379, 1.633, 6.201], [5.487, 1.705, 6.014], [8.52, 6.808, 8.565], [6.778, 8.885, 6.812], [4.941, 3.092, 1.544], [0.576, 3.513, 9.439], [9.147, 5.322, 3.657], [2.673, 2.598, 0.178], [4.202, 10.571, 10.28], [3.091, 6.402, 5.573], [0.473, 6.616, 6.841], [1.008, 9.182, 5.623], [4.324, 4.015, 5.878], [10.672, 7.664, 2.31], [3.714, 8.307, 7.917], [5.797, 8.556, 9.964], [1.32, 8.507, 8.324], [9.997, 4.396, 6.907], [2.737, 5.452, 8.602], [0.778, 5.52, 4.064], [3.184, 2.56, 8.28], [6.396, 6.953, 1.182], [6.38, 3.689, 7.361], [8.095, 1.079, 3.17], [5.756, 6.013, 8.147], [3.949, 5.62, 0.247], [9.713, 2.544, 4.252], [4.971, 10.673, 7.644], [5.265, 10.622, 4.186], [2.675, 0.878, 5.286], [8.127, 10.247, 0.237], [1.607, 10.793, 10.608], [4.21, 8.36, 2.333], [1.613, 3.853, 6.289], [2.182, 0.133, 8.076], [9.695, 9.402, 7.602], [0.082, 1.498, 7.598], [5.814, 0.116, 1.377]], "Si": [[5.788, 3.302, 5.895], [7.409, 5.757, 0.927], [8.931, 1.059, 4.669]], "Sn": [[9.122, 8.552, 1.122], [10.781, 9.125, 3.85], [4.161, 1.316, 0.728], [3.632, 1.131, 6.978], [2.7, 9.527, 9.398], [10.326, 7.7, 8.628], [6.713, 0.158, 6.728], [1.428, 1.666, 9.355], [9.682, 3.156, 10.494], [4.187, 7.237, 3.976], [3.177, 4.193, 1.56], [6.315, 10.658, 10.21], [2.226, 7.945, 6.541], [3.322, 10.457, 3.905], [6.792, 10.349, 3.047], [2.601, 4.573, 4.775], [7.635, 5.148, 7.985], [0.955, 4.816, 7.897], [5.643, 7.956, 8.049], [4.642, 7.519, 0.587], [10.07, 5.846, 5.395], [7.193, 5.52, 4.149], [10.707, 5.717, 2.186]], "Zn": [[9.322, 10.506, 9.327], [8.534, 8.732, 6.109], [9.256, 0.777, 1.331], [4.196, 4.388, 7.931], [0.285, 10.636, 6.707], [8.609, 3.232, 2.714], [0.57, 2.448, 3.383]]}}, "structure_relaxed_by_dft": {"cubic_cell_side_angstrom": 10.824, "positions_angstrom": {"Ga": [[1.209, 0.031, 1.594], [9.496, 2.596, 7.243], [2.149, 6.142, 10.245], [6.427, 3.15, 0.375]], "O": [[8.013, 5.791, 6.003], [5.674, 1.815, 10.162], [2.278, 3.286, 3.221], [10.191, 1.253, 10.103], [2.806, 7.907, 10.613], [10.234, 0.075, 4.741], [7.068, 4.773, 10.451], [10.1, 8.772, 10.236], [3.547, 8.772, 5.084], [8.098, 2.419, 0.788], [0.223, 1.568, 1.796], [8.866, 6.451, 0.869], [3.751, 5.406, 3.196], [7.165, 4.717, 2.181], [0.366, 6.079, 9.471], [1.67, 9.629, 3.009], [6.675, 3.645, 4.588], [10.181, 10.015, 2.016], [7.475, 0.173, 8.56], [9.992, 4.014, 1.41], [8.607, 3.426, 8.757], [3.012, 0.666, 2.199], [7.783, 10.431, 5.051], [6.033, 7.01, 4.481], [7.853, 8.724, 2.683], [9.578, 7.767, 4.854], [1.56, 5.4, 1.102], [8.326, 1.62, 6.181], [5.458, 1.693, 5.97], [8.461, 6.804, 8.538], [6.739, 8.852, 6.768], [4.926, 3.083, 1.548], [0.583, 3.506, 9.417], [9.119, 5.295, 3.636], [2.662, 2.586, 0.173], [4.188, 10.526, 10.257], [3.08, 6.378, 5.566], [0.466, 6.593, 6.821], [1.003, 9.137, 5.604], [4.312, 4.009, 5.853], [10.654, 7.641, 2.298], [3.707, 8.279, 7.904], [5.783, 8.524, 9.932], [1.31, 8.473, 8.309], [9.963, 4.38, 6.877], [2.727, 5.469, 8.554], [0.785, 5.508, 4.057], [3.179, 2.575, 8.262], [6.382, 6.953, 1.185], [6.367, 3.653, 7.336], [8.068, 1.09, 3.16], [5.717, 5.968, 8.117], [3.947, 5.602, 0.235], [9.688, 2.538, 4.275], [4.941, 10.65, 7.622], [5.258, 10.575, 4.194], [2.645, 0.886, 5.259], [8.095, 10.208, 0.228], [1.6, 10.754, 10.577], [4.213, 8.361, 2.341], [1.604, 3.815, 6.261], [2.174, 0.135, 8.044], [9.659, 9.373, 7.574], [0.089, 1.501, 7.567], [5.8, 0.112, 1.376]], "Si": [[5.771, 3.286, 5.865], [7.387, 5.752, 0.909], [8.899, 1.052, 4.659]], "Sn": [[9.094, 8.528, 1.111], [10.747, 9.092, 3.839], [4.154, 1.308, 0.728], [3.611, 1.153, 6.951], [2.689, 9.496, 9.37], [10.279, 7.675, 8.598], [6.679, 0.151, 6.692], [1.428, 1.66, 9.337], [9.658, 3.151, 10.464], [4.172, 7.227, 3.976], [3.169, 4.178, 1.552], [6.294, 10.629, 10.168], [2.215, 7.91, 6.538], [3.317, 10.422, 3.895], [6.775, 10.311, 3.037], [2.601, 4.556, 4.758], [7.603, 5.12, 7.976], [0.957, 4.791, 7.867], [5.632, 7.915, 8.023], [4.622, 7.506, 0.595], [10.033, 5.822, 5.379], [7.17, 5.505, 4.125], [10.68, 5.697, 2.182]], "Zn": [[9.295, 10.478, 9.289], [8.506, 8.696, 6.088], [9.236, 0.787, 1.325], [4.208, 4.405, 7.919], [0.297, 10.613, 6.674], [8.592, 3.213, 2.715], [0.594, 2.403, 3.44]]}}, "run_times": ["r²SCAN response to a field in our DFT code, 4 runs (100 to 102 atoms): 28 to 46 s each on one H100."]}